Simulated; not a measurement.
{"formula": "Ca2Ni6AlSi", "space_group": "R-3", "property": "orbital make-up of the electronic states", "method": {"name": "r²SCAN, with Löwdin's projections of the states", "program": "our DFT code", "known_error": "In our tests on 61 crystals, our DFT code and VASP agreed within 0.05 eV on a centre and 1 point on a share nine times in ten, but another choice of orbitals often changes a share by 10 to 60% of itself, and typically moves a centre by 0.1 eV, or by 0.3 for an early metal's d and 0.7 for a metal's p."}, "notes": ["Our DFT code projects the states on free atoms' orbitals, made orthogonal by Löwdin's method, and our own script averages over energy, so counts and shares are approximate.", "A shell's centre is the mean energy of the middle 80% of its filled states, over all its element's atoms, and its marks are the means around their 10% and 90% points. Its count includes its share of the bonds, so a formally empty shell has one too.", "Energies are from the Fermi level, and states are counted down to −12 eV, or −17 for Al 3p and Si 3p. A shell may have gaps between its marks, so its centre is a mean and needn't be a level. Weight in a distant band can pull a mark far out, and the centre too.", "Densities of states are of both spins, and are converged to about 5%, except beside narrow peaks and in dips. Those at the Fermi level are averaged over about 0.1 eV, so beside a steep edge they take in its tail.", "The rest of the states lies in shells that aren't named, such as most elements' outer s, or in no orbital, as between the atoms. Most metals' empty p shells aren't projected on, so their neighbours' counts and shares take in part of that weight.", "The empty d shell of Ca is projected on for the shares, and not for the counts.", "The d shell of Ca is wide enough to take in part of the neighbours' states, so its weight at the Fermi level can be too high."], "structure": {"cell": {"a": 5.995, "c": 15.105}, "sites": [["Ca", "6c", 0, 0, 0.3026], ["Ni", "18f", 0.0514, 0.2517, 0.1327], ["Al", "3a", 0, 0, 0], ["Si", "3b", 0, 0, 0.5]], "relaxed_in": "r²SCAN", "starting_structure": "a calculated one from the Alexandria database"}, "values": {"filled_shells": {"Ni 3d": {"electrons_per_atom": 9.0, "centre_eV": -1.99, "lower_mark_eV": -3.5, "upper_mark_eV": -0.7}, "Al 3p": {"electrons_per_atom": 2.7, "centre_eV": -2.98, "lower_mark_eV": -5.3, "upper_mark_eV": -1.1}, "Si 3p": {"electrons_per_atom": 3.4, "centre_eV": -3.83, "lower_mark_eV": -5.8, "upper_mark_eV": -1.1}}, "states_at_the_fermi_level_per_eV_per_atom": 0.67, "mean_states_per_eV_per_atom_in_ranges_from_the_fermi_level": {"−1.5 to 0 eV": 1.43, "−0.3 to 0 eV": 0.6, "0 to 0.3 eV": 0.59, "0 to 1.5 eV": 0.55}, "shares_at_the_fermi_level_percent": {"Ni 3d": 68, "Si 3p": 8, "Ca 3d": 7, "Al 3p": 5, "the rest": 13}, "states_at_the_fermi_level_per_eV_per_atom_of_its_element": {"Ca 3d": 0.23, "Ni 3d": 0.75, "Al 3p": 0.32, "Si 3p": 0.52}}, "ground_state": {"method": "r²SCAN", "program": "our DFT code", "energy_above_hull_meV_per_atom": 99, "magnetic_order": "none"}, "notes_on_the_results": {"notes": ["Within 1.5 eV of the Fermi level the density of states, per eV and atom and averaged over about 0.1 eV, is highest (2.81) at −1.10 eV. Within 1.5 eV of the Fermi level it is lowest (0.41) at −0.75 eV."]}, "run_times": {"this_property": ["Our DFT code, r²SCAN single point with density of states, 2 runs (10 atoms, 7×7×7 k-mesh, 14×14×14 k-mesh for the density of states): 23 to 53 s each on 16 vCPUs.", "Of these, the runs added for the analysis of the shells (methods run: r²SCAN) used 6.1 vCPU-minutes.", "Of these, the runs added for the analysis of the Fermi level (methods run: r²SCAN) used 14 vCPU-minutes.", "A calculation may also rest on runs that weren't added for it."]}}